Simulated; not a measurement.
{"formula": "InSnVCl6", "space_group": "P312", "property": "electric field gradients and quadrupole couplings", "method": {"name": "r²SCAN+U+rVV10 (U = 1 eV on V)", "program": "dft", "known_error": "In our tests on 74 crystals, none a known magnet or with a U, 83 quadrupole couplings lay typically 10% from the measured ones, but small ones can be far off, and in four salts with nearly degenerate d orbitals Fe's Mössbauer splittings were mostly 1.6 to 3 times too large."}, "notes": ["The gradients are for atoms at rest. Vzz is the tensor's principal value of largest size. A coupling is the size of eQVzz/h, for the isotope's tabulated quadrupole moment Q (Stone, IAEA, INDC(NDS)-0833, 2021).", "Spin–orbit coupling is left out, which can move the gradients at and beside In and Sn. In our tests it moved some heavy elements' by next to nothing, and Bi's in Bi₂Se₃ by over half.", "The gradients are those of the magnetic state, whose order, uneven filling of the orbitals or slight distortion can give a site a gradient or an asymmetry that the structure's symmetry forbids. Where it makes a site's atoms differ, the largest is given. An NQR line leaves out the hyperfine field of that order, which would split it.", "The remaining notes are on the crystal's structure and ground state.", "In our tests on five chlorides and bromides, the gap in r²SCAN with a U was up to 1.5 eV too narrow.", "r²SCAN+U+rVV10 can choose the wrong magnetic order, or give one to a crystal that really has none."], "caution": "The crystal's structure or ground state is in some doubt; see the notes after the results.", "structure": {"cell": {"a": 6.878, "c": 6.386}, "sites": [["In", "1a", 0, 0, 0], ["Sn", "1d", "1/3", "2/3", 0.5], ["V", "1f", "2/3", "1/3", 0.5], ["Cl", "6l", 0.388, 0.0438, 0.7194]], "relaxed_in": "r²SCAN+U+rVV10 (U = 1 eV on V)", "starting_structure": "a calculated one from the Alexandria database"}, "values": {"sites": {"In": {"Vzz_1e21_V_per_m2": -0.69, "asymmetry": 0.0, "isotope": "115In", "quadrupole_coupling_size_MHz": 12.9, "highest_NQR_line_MHz": 2.14}, "Sn": {"Vzz_1e21_V_per_m2": 3.56, "asymmetry": 0.0}, "V": {"Vzz_1e21_V_per_m2": 6.73, "asymmetry": 0.0, "isotope": "51V", "quadrupole_coupling_size_MHz": 8.46, "highest_NQR_line_MHz": 1.81}, "Cl": {"Vzz_1e21_V_per_m2": -8.49, "asymmetry": 0.55, "Vzz_axis": "at 88° to its shortest bond (to V)", "isotope": "35Cl", "quadrupole_coupling_size_MHz": 16.8, "highest_NQR_line_MHz": 8.81}}}, "ground_state": {"method": "r²SCAN+U+rVV10", "program": "dft", "energy_above_hull_meV_per_atom": 137, "magnetic_order": "ferromagnetic", "kind_of_order_is_decided_in_this_method": false}, "notes_on_the_results": {"notes": ["By Löwdin's projections, Cl's p orbital along the axis of Vzz holds 1.93 electrons, and the two across it 1.76 each on average. These counts move charge from anions to cations, so they compare only between sites with like neighbours, and to about 0.03 electron. In our tests an imbalance of under 0.2 electron followed the gradient poorly.", "The remaining notes are on the crystal's structure and ground state.", "The magnetic order is undecided, since the lowest states are too close to rank with confidence.", "The gap depends on the order: in r²SCAN+U+rVV10 and on the same k-points, another state, with opposed spins and no net moment, has a gap that is 0.17 eV wider.", "The electrons with a U may settle in several states, and this is the lowest that a search found in this cell."]}, "run_times": {"this_property": ["r²SCAN+U+rVV10 single point with electric field gradients (9 atoms, 192 k-points, spin-polarised): 24 s on 16 vCPUs (Intel Xeon).", "r²SCAN+U+rVV10 single point (9 atoms, 192 k-points, spin-polarised): 37 s on 16 vCPUs (Intel Xeon).", "Together these used 16 vCPU-minutes."]}}